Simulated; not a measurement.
{"formula": "Tl2ZnSiTe4", "space_group": "I-42m", "property": "Bader charges", "method": {"name": "r²SCAN+rVV10, with Bader's analysis of the density", "program": "our DFT code", "known_error": "In our tests on over 100 crystals, our DFT code's and VASP's mean charges of an element differed by 0.01 e in the median, and by about 0.3 e at most, in perchlorates, where our DFT code's match a calculation with all the electrons."}, "notes": ["A Bader charge is not an oxidation state: in a salt it's usually smaller, and in an alloy it also counts how the atoms share the space.", "Our own script averages the atoms' charges, and gives any maximum of the density on a bond between two like atoms of a non-metal or metalloid to those atoms.", "The values leave out spin–orbit coupling.", "The remaining notes are on the crystal's structure and ground state.", "The ground state's two gaps alone don't show whether spin–orbit coupling has inverted the bands.", "Without spin–orbit coupling, a narrow gap in r²SCAN+rVV10 of a compound of Sb, Te, Hg or Tl can be too wide as well as too narrow.", "With spin–orbit coupling a gap in r²SCAN+rVV10 is usually too narrow, unless the bands are inverted, so it needn't be nearer the real one than the gap without."], "values": {"mean_charges_e": {"Tl": 0.49, "Zn": 0.59, "Si": 0.84, "Te": -0.6}, "mean_basin_volumes_Å3": {"Tl": 28.4, "Zn": 16.3, "Si": 15.9, "Te": 38.2}}, "structure": {"cell": {"a": 8.449, "c": 6.776}, "sites": [["Tl", "4c", 0, 0.5, 0], ["Zn", "2a", 0, 0, 0], ["Si", "2b", 0, 0, 0.5], ["Te", "8i", 0.1658, 0.1658, 0.2654]], "relaxed_in": "r²SCAN+rVV10", "starting_structure": "a calculated one, made by putting other elements into a structure from the Materials Project or the Crystallography Open Database and relaxing it with the learned potential PET-OMat"}, "ground_state": {"method": "r²SCAN+rVV10", "program": "our DFT code", "energy_above_hull_meV_per_atom": 0, "magnetic_order": "none"}, "run_times": {"this_property": ["Our DFT code, r²SCAN+rVV10 single point with Bader charges (8 atoms, 192 k-points): 54 s on 4 vCPUs (Intel Xeon)."]}}